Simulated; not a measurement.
{"material": "amorphous Mg₀.₆Ti₀.₄O₁.₄ on 4H-SiC", "family": "amorphous insulators on GaN and silicon carbide", "design": {"channel": "4H-SiC", "host": "Mg", "guest": "Ti", "share": 0.4, "nitrogen": 0}, "what": "one periodic stack of amorphous Mg₀.₆Ti₀.₄O₁.₄ and 4H-SiC(0001), with two interfaces", "formula": "Mg27Ti18C120H24O75Si120", "method": "Quenched from the melt with the learned potential PET-MAD, and partly relaxed in r²SCAN with the channel's inner planes held. The barriers use this stack's line-up, HSE06 edges for the channel, and dielectric-dependent PBE0 edges for the vibrating glass. The channel is two mirrored halves, whose backs are capped with hydrogen and face each other across a gap.", "check_against_measurements": {"summary": "Barriers for holes were compared with 18 photoemission values from three groups, mostly of simple oxides on GaN. A change of insulator within one group's values was 0.63 eV off, against 1.03 eV for predicting no change, but among the metal oxides alone it was hardly better than predicting no change. Barriers for electrons failed the same check (1.6 eV off, no better than no change), and oxynitrides, the interface's own dipole and the other properties are unchecked.", "properties": {"barrier for holes": {"bar": "missed, with an error in a change of 0.63 eV, where 0.5 was allowed and predicting no change gives 1.03", "least_change_taken_as_resolved": "0.65 eV"}}, "failed": {"barrier for electrons": "an error in a change of 1.63 eV, against a bar of 0.50 and 1.60 for predicting no change"}}, "known_limit": "Against 12 measured cases on GaN and SiC, ten of this method's conduction edges were within about 0.8 eV, as often high as low. MgO's was about 3 eV too low, and that of an oxide of Al and Ti 1.5 eV too high. So a change in the barrier for electrons between insulators was no better than predicting none.", "caveats": ["By our own rule, a cell is partly crystallised if its cations' strongest Bragg peak is over half a perfect crystal's. Glassy ones have 0.15 to 0.4 of it, and some lie between.", "The hybrid's gaps of these glasses can miss those of real films by about 2 eV either way. Silica's is 9.9 eV against a measured 8.9 (Afanas'ev and Stesmans, 2000), and MgO's barriers on GaN are 2.3 eV for holes and 0.1 for electrons, against a measured 1.2 and 2.8 (Supardan and colleagues, 2019)."], "why_null": "On GaN, this method put the conduction edge about 3 eV too low for MgO, and 1.5 eV too high for an oxide of Al and Ti, so it gives no barrier for electrons for insulators like those.", "quench_ps": 14.1, "partly_crystallised": false, "strongest_bragg_peak_of_the_cations": 0.324, "barriers_ev": {"electrons": null, "holes": 2.458}, "r2scan_gap_at_one_k_point_ev": 0.756, "largest_force_left_ev_angstrom": 0.117, "structure_from_learned_potential": {"lattice_angstrom": [[9.228, 5.328, 0.0], [-9.228, 5.328, 0.0], [0.0, 0.0, 43.332]], "sites_fractional": [["Si", 0.0004, 0.5023, 0.6339], ["Si", 0.1634, 0.8315, 0.6334], ["Si", 0.9985, 0.0037, 0.6347], ["Si", 0.1642, 0.3361, 0.6351], ["Si", 0.3366, 0.6656, 0.6343], ["Si", 0.333, 0.17, 0.6338], ["Si", 0.5016, 0.5019, 0.6319], ["Si", 0.6646, 0.8314, 0.6346], ["Si", 0.502, 0.0036, 0.6338], ["Si", 0.6675, 0.3338, 0.6326], ["Si", 0.8346, 0.6712, 0.6328], ["Si", 0.829, 0.1646, 0.6316], ["C", 0.1688, 0.6667, 0.6192], ["C", 0.3324, 0.0004, 0.6195], ["C", 0.1657, 0.1695, 0.6196], ["C", 0.3326, 0.4993, 0.6185], ["C", 0.5004, 0.8348, 0.6197], ["C", 0.5008, 0.3344, 0.6184], ["C", 0.6676, 0.6688, 0.6181], ["C", 0.8303, 0.9979, 0.6186], ["C", 0.6652, 0.1675, 0.6174], ["C", 0.8342, 0.5027, 0.619], ["C", 0.0005, 0.837, 0.6185], ["C", 0.9978, 0.3344, 0.6189], ["Si", 0.1673, 0.6665, 0.575], ["Si", 0.333, 0.9999, 0.5751], ["Si", 0.1663, 0.1672, 0.5753], ["Si", 0.3326, 0.4995, 0.5748], ["Si", 0.5001, 0.8336, 0.5752], ["Si", 0.4999, 0.3333, 0.5746], ["Si", 0.6671, 0.6675, 0.5745], ["Si", 0.8325, 0.999, 0.5748], ["Si", 0.6661, 0.1666, 0.5742], ["Si", 0.8336, 0.5005, 0.5748], ["Si", 0.0002, 0.8344, 0.5748], ["Si", 0.9999, 0.3338, 0.5749], ["C", 0.1667, 0.5, 0.5599], ["C", 0.3333, 0.8333, 0.5599], ["C", 0.1667, 1.0, 0.5599], ["C", 0.3333, 0.3333, 0.5599], ["C", 0.5, 0.6667, 0.5599], ["C", 0.5, 0.1667, 0.5599], ["C", 0.6667, 0.5, 0.5599], ["C", 0.8333, 0.8333, 0.5599], ["C", 0.6667, 1.0, 0.5599], ["C", 0.8333, 0.3333, 0.5599], ["C", 0.0, 0.6667, 0.5599], ["C", 0.0, 0.1667, 0.5599], ["Si", 0.1667, 0.5, 0.5162], ["Si", 0.3333, 0.8333, 0.5162], ["Si", 0.1667, 1.0, 0.5162], ["Si", 0.3333, 0.3333, 0.5162], ["Si", 0.5, 0.6667, 0.5162], ["Si", 0.5, 0.1667, 0.5162], ["Si", 0.6667, 0.5, 0.5162], ["Si", 0.8333, 0.8333, 0.5162], ["Si", 0.6667, 1.0, 0.5162], ["Si", 0.8333, 0.3333, 0.5162], ["Si", 0.0, 0.6667, 0.5162], ["Si", 0.0, 0.1667, 0.5162], ["C", 0.1667, 0.6667, 0.5017], ["C", 0.3333, 0.0, 0.5017], ["C", 0.1667, 0.1667, 0.5017], ["C", 0.3333, 0.5, 0.5017], ["C", 0.5, 0.8333, 0.5017], ["C", 0.5, 0.3333, 0.5017], ["C", 0.6667, 0.6667, 0.5017], ["C", 0.8333, 0.0, 0.5017], ["C", 0.6667, 0.1667, 0.5017], ["C", 0.8333, 0.5, 0.5017], ["C", 0.0, 0.8333, 0.5017], ["C", 0.0, 0.3333, 0.5017], ["Si", 0.1667, 0.6667, 0.4581], ["Si", 0.3333, 0.0, 0.4581], ["Si", 0.1667, 0.1667, 0.4581], ["Si", 0.3333, 0.5, 0.4581], ["Si", 0.5, 0.8333, 0.4581], ["Si", 0.5, 0.3333, 0.4581], ["Si", 0.6667, 0.6667, 0.4581], ["Si", 0.8333, 0.0, 0.4581], ["Si", 0.6667, 0.1667, 0.4581], ["Si", 0.8333, 0.5, 0.4581], ["Si", 0.0, 0.8333, 0.4581], ["Si", 0.0, 0.3333, 0.4581], ["C", 1.0, 0.5, 0.4437], ["C", 0.1667, 0.8333, 0.4437], ["C", 0.0, 0.0, 0.4437], ["C", 0.1667, 0.3333, 0.4437], ["C", 0.3333, 0.6667, 0.4437], ["C", 0.3333, 0.1667, 0.4437], ["C", 0.5, 0.5, 0.4437], ["C", 0.6667, 0.8333, 0.4437], ["C", 0.5, 1.0, 0.4437], ["C", 0.6667, 0.3333, 0.4437], ["C", 0.8333, 0.6667, 0.4437], ["C", 0.8333, 0.1667, 0.4437], ["Si", 1.0, 0.5, 0.4], ["Si", 0.1667, 0.8333, 0.4], ["Si", 0.0, 0.0, 0.4], ["Si", 0.1667, 0.3333, 0.4], ["Si", 0.3333, 0.6667, 0.4], ["Si", 0.3333, 0.1667, 0.4], ["Si", 0.5, 0.5, 0.4], ["Si", 0.6667, 0.8333, 0.4], ["Si", 0.5, 1.0, 0.4], ["Si", 0.6667, 0.3333, 0.4], ["Si", 0.8333, 0.6667, 0.4], ["Si", 0.8333, 0.1667, 0.4], ["C", 0.1667, 0.6667, 0.3854], ["C", 0.3333, 0.0, 0.3854], ["C", 0.1667, 0.1667, 0.3854], ["C", 0.3333, 0.5, 0.3854], ["C", 0.5, 0.8333, 0.3854], ["C", 0.5, 0.3333, 0.3854], ["C", 0.6667, 0.6667, 0.3854], ["C", 0.8333, 0.0, 0.3854], ["C", 0.6667, 0.1667, 0.3854], ["C", 0.8333, 0.5, 0.3854], ["C", 0.0, 0.8333, 0.3854], ["C", 0.0, 0.3333, 0.3854], ["H", 0.1667, 0.6667, 0.3608], ["H", 0.3333, 0.0, 0.3608], ["H", 0.1667, 0.1667, 0.3608], ["H", 0.3333, 0.5, 0.3608], ["H", 0.5, 0.8333, 0.3608], ["H", 0.5, 0.3333, 0.3608], ["H", 0.6667, 0.6667, 0.3608], ["H", 0.8333, 0.0, 0.3608], ["H", 0.6667, 0.1667, 0.3608], ["H", 0.8333, 0.5, 0.3608], ["H", 0.0, 0.8333, 0.3608], ["H", 0.0, 0.3333, 0.3608], ["Si", 0.0033, 0.5014, 0.9996], ["Si", 0.1701, 0.835, 0.9991], ["Si", 0.004, 0.0022, 0.0006], ["Si", 0.1688, 0.3324, 0.9998], ["Si", 0.3346, 0.6694, 0.9994], ["Si", 0.3362, 0.1696, 0.0005], ["Si", 0.5036, 0.5015, 0.0003], ["Si", 0.672, 0.8379, 0.0005], ["Si", 0.5055, 0.0053, 1.0], ["Si", 0.6699, 0.3367, 0.0008], ["Si", 0.8382, 0.669, 0.9993], ["Si", 0.8362, 0.1699, 0.001], ["C", 0.1686, 0.6687, 0.0143], ["C", 0.3363, 0.0022, 0.0139], ["C", 0.1697, 0.1676, 0.0149], ["C", 0.3357, 0.5015, 0.0137], ["C", 0.5034, 0.8364, 0.014], ["C", 0.5024, 0.3352, 0.0147], ["C", 0.6698, 0.6691, 0.014], ["C", 0.8375, 0.0032, 0.0146], ["C", 0.6703, 0.1704, 0.015], ["C", 0.8363, 0.5018, 0.0145], ["C", 0.0038, 0.8358, 0.0142], ["C", 0.0035, 0.3352, 0.0145], ["Si", 0.1668, 0.6671, 0.0578], ["Si", 0.3335, 0.0001, 0.0578], ["Si", 0.1671, 0.1667, 0.0583], ["Si", 0.3336, 0.5003, 0.0577], ["Si", 0.5004, 0.8338, 0.0578], ["Si", 0.5003, 0.3336, 0.0583], ["Si", 0.6671, 0.667, 0.0579], ["Si", 0.834, 0.0005, 0.0583], ["Si", 0.6673, 0.1674, 0.0584], ["Si", 0.834, 0.5004, 0.058], ["Si", 0.0008, 0.8336, 0.0579], ["Si", 0.0007, 0.3338, 0.0581], ["C", 0.1667, 0.5, 0.0725], ["C", 0.3333, 0.8333, 0.0725], ["C", 0.1667, 1.0, 0.0725], ["C", 0.3333, 0.3333, 0.0725], ["C", 0.5, 0.6667, 0.0725], ["C", 0.5, 0.1667, 0.0725], ["C", 0.6667, 0.5, 0.0725], ["C", 0.8333, 0.8333, 0.0725], ["C", 0.6667, 1.0, 0.0725], ["C", 0.8333, 0.3333, 0.0725], ["C", 0.0, 0.6667, 0.0725], ["C", 0.0, 0.1667, 0.0725], ["Si", 0.1667, 0.5, 0.1162], ["Si", 0.3333, 0.8333, 0.1162], ["Si", 0.1667, 1.0, 0.1162], ["Si", 0.3333, 0.3333, 0.1162], ["Si", 0.5, 0.6667, 0.1162], ["Si", 0.5, 0.1667, 0.1162], ["Si", 0.6667, 0.5, 0.1162], ["Si", 0.8333, 0.8333, 0.1162], ["Si", 0.6667, 1.0, 0.1162], ["Si", 0.8333, 0.3333, 0.1162], ["Si", 0.0, 0.6667, 0.1162], ["Si", 0.0, 0.1667, 0.1162], ["C", 0.1667, 0.6667, 0.1308], ["C", 0.3333, 0.0, 0.1308], ["C", 0.1667, 0.1667, 0.1308], ["C", 0.3333, 0.5, 0.1308], ["C", 0.5, 0.8333, 0.1308], ["C", 0.5, 0.3333, 0.1308], ["C", 0.6667, 0.6667, 0.1308], ["C", 0.8333, 0.0, 0.1308], ["C", 0.6667, 0.1667, 0.1308], ["C", 0.8333, 0.5, 0.1308], ["C", 0.0, 0.8333, 0.1308], ["C", 0.0, 0.3333, 0.1308], ["Si", 0.1667, 0.6667, 0.1743], ["Si", 0.3333, 0.0, 0.1743], ["Si", 0.1667, 0.1667, 0.1743], ["Si", 0.3333, 0.5, 0.1743], ["Si", 0.5, 0.8333, 0.1743], ["Si", 0.5, 0.3333, 0.1743], ["Si", 0.6667, 0.6667, 0.1743], ["Si", 0.8333, 0.0, 0.1743], ["Si", 0.6667, 0.1667, 0.1743], ["Si", 0.8333, 0.5, 0.1743], ["Si", 0.0, 0.8333, 0.1743], ["Si", 0.0, 0.3333, 0.1743], ["C", 1.0, 0.5, 0.1887], ["C", 0.1667, 0.8333, 0.1887], ["C", 0.0, 0.0, 0.1887], ["C", 0.1667, 0.3333, 0.1887], ["C", 0.3333, 0.6667, 0.1887], ["C", 0.3333, 0.1667, 0.1887], ["C", 0.5, 0.5, 0.1887], ["C", 0.6667, 0.8333, 0.1887], ["C", 0.5, 1.0, 0.1887], ["C", 0.6667, 0.3333, 0.1887], ["C", 0.8333, 0.6667, 0.1887], ["C", 0.8333, 0.1667, 0.1887], ["Si", 1.0, 0.5, 0.2324], ["Si", 0.1667, 0.8333, 0.2324], ["Si", 0.0, 0.0, 0.2324], ["Si", 0.1667, 0.3333, 0.2324], ["Si", 0.3333, 0.6667, 0.2324], ["Si", 0.3333, 0.1667, 0.2324], ["Si", 0.5, 0.5, 0.2324], ["Si", 0.6667, 0.8333, 0.2324], ["Si", 0.5, 1.0, 0.2324], ["Si", 0.6667, 0.3333, 0.2324], ["Si", 0.8333, 0.6667, 0.2324], ["Si", 0.8333, 0.1667, 0.2324], ["C", 0.1667, 0.6667, 0.247], ["C", 0.3333, 0.0, 0.247], ["C", 0.1667, 0.1667, 0.247], ["C", 0.3333, 0.5, 0.247], ["C", 0.5, 0.8333, 0.247], ["C", 0.5, 0.3333, 0.247], ["C", 0.6667, 0.6667, 0.247], ["C", 0.8333, 0.0, 0.247], ["C", 0.6667, 0.1667, 0.247], ["C", 0.8333, 0.5, 0.247], ["C", 0.0, 0.8333, 0.247], ["C", 0.0, 0.3333, 0.247], ["H", 0.1667, 0.6667, 0.2717], ["H", 0.3333, 0.0, 0.2717], ["H", 0.1667, 0.1667, 0.2717], ["H", 0.3333, 0.5, 0.2717], ["H", 0.5, 0.8333, 0.2717], ["H", 0.5, 0.3333, 0.2717], ["H", 0.6667, 0.6667, 0.2717], ["H", 0.8333, 0.0, 0.2717], ["H", 0.6667, 0.1667, 0.2717], ["H", 0.8333, 0.5, 0.2717], ["H", 0.0, 0.8333, 0.2717], ["H", 0.0, 0.3333, 0.2717], ["O", 0.1553, 0.8251, 0.6714], ["Ti", 0.518, 0.5458, 0.7593], ["O", 0.3419, 0.3332, 0.9141], ["O", 0.1282, 0.3992, 0.8016], ["O", 0.8296, 0.1676, 0.9628], ["O", 0.6959, 0.0011, 0.7935], ["Mg", 0.1862, 0.5189, 0.6996], ["O", 0.1842, 0.0232, 0.9111], ["O", 0.0529, 0.6377, 0.8385], ["O", 0.0042, 0.0045, 0.962], ["Mg", 0.8506, 0.9701, 0.8078], ["O", 0.3851, 0.9358, 0.8434], ["Mg", 0.586, 0.717, 0.8325], ["O", 0.9641, 0.3584, 0.847], ["O", 0.9966, 0.6554, 0.9094], ["Mg", 0.8235, 0.146, 0.7586], ["Mg", 0.4955, 0.3422, 0.6945], ["O", 0.5102, 0.0199, 0.672], ["Mg", 0.3198, 0.5708, 0.8014], ["Mg", 0.5574, 0.8396, 0.7587], ["Mg", 0.1795, 0.6685, 0.9314], ["O", 0.1876, 0.6348, 0.7866], ["O", 0.607, 0.8909, 0.8528], ["O", 0.3505, 0.654, 0.6723], ["O", 0.5097, 0.5223, 0.8536], ["O", 0.008, 0.5199, 0.6723], ["O", 0.4103, 0.6767, 0.7313], ["O", 0.6597, 0.1563, 0.8461], ["O", 0.616, 0.0291, 0.7354], ["Mg", 0.7119, 0.382, 0.7945], ["O", 0.3372, 0.1777, 0.9619], ["O", 0.1771, 0.8389, 0.961], ["O", 0.6673, 0.3254, 0.6709], ["O", 0.7052, 0.0327, 0.9123], ["Ti", 0.008, 0.4914, 0.8075], ["O", 0.9055, 0.576, 0.7887], ["Ti", 0.6798, 0.1734, 0.9338], ["Mg", 0.7652, 0.0831, 0.8681], ["Mg", 0.504, 0.6765, 0.9419], ["O", 0.892, 0.8433, 0.7843], ["O", 0.3396, 0.6567, 0.8449], ["O", 0.4345, 0.4503, 0.7238], ["Mg", 0.0037, 0.8178, 0.9334], ["O", 0.1115, 0.9188, 0.8498], ["Ti", 0.5614, 0.0338, 0.815], ["O", 0.6659, 0.7084, 0.7313], ["O", 0.7069, 0.4337, 0.8442], ["O", 0.337, 0.6734, 0.9619], ["Mg", 0.3074, 0.4947, 0.8807], ["Mg", 0.9872, 0.1816, 0.696], ["O", 0.8651, 0.33, 0.7831], ["Mg", 0.2399, 0.7856, 0.8182], ["Ti", 0.2785, 0.9997, 0.8699], ["Ti", 0.1727, 0.29, 0.7659], ["O", 0.1511, 0.5019, 0.9047], ["O", 0.3129, 0.9515, 0.7317], ["Mg", 0.843, 0.5108, 0.9358], ["Mg", 0.948, 0.9196, 0.8697], ["O", 0.6556, 0.8103, 0.6732], ["O", 0.1431, 0.8514, 0.7843], ["Mg", 0.8224, 0.6581, 0.7551], ["Ti", 0.2205, 0.7853, 0.7569], ["O", 0.6668, 0.3393, 0.9623], ["Mg", 0.3221, 0.9953, 0.6881], ["Ti", 0.9768, 0.6551, 0.6969], ["Ti", 0.6838, 0.1848, 0.6962], ["Ti", 0.4309, 0.8044, 0.8732], ["Mg", 0.0158, 0.5279, 0.8774], ["O", 0.1117, 0.3667, 0.7369], ["O", 0.8576, 0.8648, 0.9106], ["O", 0.2135, 0.3176, 0.8532], ["Ti", 0.6885, 0.5638, 0.8653], ["O", 0.8202, 0.3259, 0.9132], ["O", 0.8498, 0.6698, 0.9623], ["O", 0.51, 0.5073, 0.6697], ["O", 0.0145, 0.1445, 0.7904], ["Ti", 0.0166, 0.9702, 0.7525], ["O", 0.1492, 0.343, 0.6727], ["Mg", 0.5971, 0.2615, 0.8713], ["O", 0.0058, 0.1589, 0.9159], ["O", 0.3293, 0.8757, 0.8999], ["Ti", 0.0495, 0.2584, 0.8325], ["O", 0.5462, 0.2224, 0.7228], ["O", 0.5252, 0.6872, 0.7901], ["O", 0.5164, 0.0264, 0.9625], ["O", 0.3933, 0.1862, 0.8581], ["O", 0.8146, 0.157, 0.6694], ["O", 0.7932, 0.7439, 0.8463], ["O", 0.8414, 0.5358, 0.7229], ["O", 0.8468, 0.6847, 0.6709], ["Ti", 0.5049, 0.3541, 0.9325], ["O", 0.005, 0.4977, 0.962], ["Mg", 0.0202, 0.3496, 0.9337], ["Mg", 0.3817, 0.331, 0.8308], ["O", 0.3415, 0.1738, 0.6716], ["O", 0.3546, 0.4007, 0.7878], ["O", 0.5216, 0.1883, 0.9152], ["O", 0.9819, 0.8213, 0.726], ["O", 0.1594, 0.313, 0.9623], ["Mg", 0.834, 0.8487, 0.6975], ["Mg", 0.9693, 0.7534, 0.815], ["Mg", 0.3459, 0.0021, 0.9368], ["O", 0.5095, 0.4998, 0.9618], ["O", 0.9182, 0.0643, 0.8486], ["O", 0.6819, 0.845, 0.9621], ["O", 0.1936, 0.1398, 0.7508], ["O", 0.9031, 0.03, 0.7327], ["O", 0.6526, 0.4806, 0.9069], ["Mg", 0.9481, 0.4466, 0.7428], ["O", 0.6383, 0.4975, 0.7751], ["O", 0.1167, 0.641, 0.7264], ["Ti", 0.4867, 0.0774, 0.7506], ["O", 0.5477, 0.1726, 0.7905], ["Ti", 0.1736, 0.1762, 0.9315], ["Ti", 0.8343, 0.9874, 0.9336], ["Ti", 0.5053, 0.647, 0.6995], ["O", 0.8393, 0.2634, 0.7208], ["O", 0.4133, 0.8914, 0.7809], ["O", 0.9844, 0.0113, 0.6722], ["O", 0.4596, 0.6905, 0.9002]]}, "structure_after_r2scan": {"lattice_angstrom": [[9.228, 5.328, 0.0], [-9.228, 5.328, 0.0], [0.0, 0.0, 43.332]], "sites_fractional": [["Si", 0.9987, 0.5006, 0.633], ["Si", 0.1615, 0.8294, 0.6329], ["Si", 0.997, 0.0019, 0.634], ["Si", 0.1627, 0.3342, 0.6344], ["Si", 0.3345, 0.6631, 0.6336], ["Si", 0.3311, 0.1674, 0.6332], ["Si", 0.4999, 0.4997, 0.6315], ["Si", 0.6626, 0.8288, 0.634], ["Si", 0.5002, 0.001, 0.633], ["Si", 0.6657, 0.3311, 0.6321], ["Si", 0.8331, 0.6692, 0.6318], ["Si", 0.8276, 0.1628, 0.6313], ["C", 0.1674, 0.6651, 0.6188], ["C", 0.3307, 0.9983, 0.6191], ["C", 0.1645, 0.1679, 0.6192], ["C", 0.3314, 0.4975, 0.6182], ["C", 0.4987, 0.8326, 0.6193], ["C", 0.4995, 0.3325, 0.6181], ["C", 0.6659, 0.6666, 0.6178], ["C", 0.8288, 0.9964, 0.6184], ["C", 0.6641, 0.1655, 0.6171], ["C", 0.8321, 0.5004, 0.6186], ["C", 0.9992, 0.8356, 0.618], ["C", 0.9962, 0.3325, 0.6186], ["Si", 0.1671, 0.6663, 0.5749], ["Si", 0.3326, 0.9994, 0.575], ["Si", 0.1661, 0.1669, 0.5752], ["Si", 0.3325, 0.499, 0.5747], ["Si", 0.4999, 0.8332, 0.575], ["Si", 0.4997, 0.333, 0.5745], ["Si", 0.6668, 0.6671, 0.5743], ["Si", 0.8321, 0.9986, 0.5747], ["Si", 0.666, 0.1663, 0.5741], ["Si", 0.8331, 0.4999, 0.5746], ["Si", 0.0001, 0.8343, 0.5746], ["Si", 0.9995, 0.3334, 0.5748], ["C", 0.1667, 0.5, 0.5599], ["C", 0.3333, 0.8333, 0.5599], ["C", 0.1667, 1.0, 0.5599], ["C", 0.3333, 0.3333, 0.5599], ["C", 0.5, 0.6667, 0.5599], ["C", 0.5, 0.1667, 0.5599], ["C", 0.6667, 0.5, 0.5599], ["C", 0.8333, 0.8333, 0.5599], ["C", 0.6667, 1.0, 0.5599], ["C", 0.8333, 0.3333, 0.5599], ["C", 0.0, 0.6667, 0.5599], ["C", 0.0, 0.1667, 0.5599], ["Si", 0.1667, 0.5, 0.5162], ["Si", 0.3333, 0.8333, 0.5162], ["Si", 0.1667, 1.0, 0.5162], ["Si", 0.3333, 0.3333, 0.5162], ["Si", 0.5, 0.6667, 0.5162], ["Si", 0.5, 0.1667, 0.5162], ["Si", 0.6667, 0.5, 0.5162], ["Si", 0.8333, 0.8333, 0.5162], ["Si", 0.6667, 1.0, 0.5162], ["Si", 0.8333, 0.3333, 0.5162], ["Si", 0.0, 0.6667, 0.5162], ["Si", 0.0, 0.1667, 0.5162], ["C", 0.1667, 0.6667, 0.5017], ["C", 0.3333, 0.0, 0.5017], ["C", 0.1667, 0.1667, 0.5017], ["C", 0.3333, 0.5, 0.5017], ["C", 0.5, 0.8333, 0.5017], ["C", 0.5, 0.3333, 0.5017], ["C", 0.6667, 0.6667, 0.5017], ["C", 0.8333, 0.0, 0.5017], ["C", 0.6667, 0.1667, 0.5017], ["C", 0.8333, 0.5, 0.5017], ["C", 0.0, 0.8333, 0.5017], ["C", 0.0, 0.3333, 0.5017], ["Si", 0.1667, 0.6667, 0.4581], ["Si", 0.3333, 0.0, 0.4581], ["Si", 0.1667, 0.1667, 0.4581], ["Si", 0.3333, 0.5, 0.4581], ["Si", 0.5, 0.8333, 0.4581], ["Si", 0.5, 0.3333, 0.4581], ["Si", 0.6667, 0.6667, 0.4581], ["Si", 0.8333, 0.0, 0.4581], ["Si", 0.6667, 0.1667, 0.4581], ["Si", 0.8333, 0.5, 0.4581], ["Si", 0.0, 0.8333, 0.4581], ["Si", 0.0, 0.3333, 0.4581], ["C", 1.0, 0.5, 0.4437], ["C", 0.1667, 0.8333, 0.4437], ["C", 0.0, 0.0, 0.4437], ["C", 0.1667, 0.3333, 0.4437], ["C", 0.3333, 0.6667, 0.4437], ["C", 0.3333, 0.1667, 0.4437], ["C", 0.5, 0.5, 0.4437], ["C", 0.6667, 0.8333, 0.4437], ["C", 0.5, 1.0, 0.4437], ["C", 0.6667, 0.3333, 0.4437], ["C", 0.8333, 0.6667, 0.4437], ["C", 0.8333, 0.1667, 0.4437], ["Si", 1.0, 0.5, 0.4], ["Si", 0.1667, 0.8333, 0.4], ["Si", 0.0, 0.0, 0.4], ["Si", 0.1667, 0.3333, 0.4], ["Si", 0.3333, 0.6667, 0.4], ["Si", 0.3333, 0.1667, 0.4], ["Si", 0.5, 0.5, 0.4], ["Si", 0.6667, 0.8333, 0.4], ["Si", 0.5, 1.0, 0.4], ["Si", 0.6667, 0.3333, 0.4], ["Si", 0.8333, 0.6667, 0.4], ["Si", 0.8333, 0.1667, 0.4], ["C", 0.1667, 0.6667, 0.3854], ["C", 0.3333, 0.0, 0.3854], ["C", 0.1667, 0.1667, 0.3854], ["C", 0.3333, 0.5, 0.3854], ["C", 0.5, 0.8333, 0.3854], ["C", 0.5, 0.3333, 0.3854], ["C", 0.6667, 0.6667, 0.3854], ["C", 0.8333, 0.0, 0.3854], ["C", 0.6667, 0.1667, 0.3854], ["C", 0.8333, 0.5, 0.3854], ["C", 0.0, 0.8333, 0.3854], ["C", 0.0, 0.3333, 0.3854], ["H", 0.1667, 0.6667, 0.3608], ["H", 0.3333, 0.0, 0.3608], ["H", 0.1667, 0.1667, 0.3608], ["H", 0.3333, 0.5, 0.3608], ["H", 0.5, 0.8333, 0.3608], ["H", 0.5, 0.3333, 0.3608], ["H", 0.6667, 0.6667, 0.3608], ["H", 0.8333, 0.0, 0.3608], ["H", 0.6667, 0.1667, 0.3608], ["H", 0.8333, 0.5, 0.3608], ["H", 0.0, 0.8333, 0.3608], ["H", 0.0, 0.3333, 0.3608], ["Si", 0.0016, 0.4998, 0.9993], ["Si", 0.1682, 0.8328, 0.9988], ["Si", 0.002, 0.0, 0.0002], ["Si", 0.1672, 0.3308, 0.9994], ["Si", 0.3327, 0.6675, 0.9988], ["Si", 0.3344, 0.1674, 0.0001], ["Si", 0.5018, 0.4997, 0.9999], ["Si", 0.6698, 0.8356, 0.0001], ["Si", 0.5036, 0.003, 0.9995], ["Si", 0.668, 0.3349, 0.0004], ["Si", 0.8361, 0.6671, 0.9989], ["Si", 0.8345, 0.1682, 0.0006], ["C", 0.1672, 0.667, 0.0139], ["C", 0.3347, 0.0004, 0.0136], ["C", 0.1682, 0.1659, 0.0145], ["C", 0.3342, 0.4999, 0.0133], ["C", 0.5016, 0.8345, 0.0136], ["C", 0.5008, 0.3335, 0.0143], ["C", 0.6683, 0.6673, 0.0137], ["C", 0.8357, 0.0015, 0.0142], ["C", 0.6687, 0.1687, 0.0146], ["C", 0.8348, 0.5002, 0.0141], ["C", 0.0021, 0.834, 0.0139], ["C", 0.002, 0.3336, 0.0141], ["Si", 0.1666, 0.6667, 0.0577], ["Si", 0.3333, 0.9998, 0.0577], ["Si", 0.1669, 0.1663, 0.0581], ["Si", 0.3333, 0.5, 0.0576], ["Si", 0.5001, 0.8334, 0.0577], ["Si", 0.5, 0.3333, 0.0581], ["Si", 0.6668, 0.6666, 0.0577], ["Si", 0.8337, 0.0001, 0.0581], ["Si", 0.667, 0.1671, 0.0582], ["Si", 0.8337, 0.5, 0.0578], ["Si", 0.0005, 0.8333, 0.0577], ["Si", 0.0004, 0.3335, 0.0579], ["C", 0.1667, 0.5, 0.0725], ["C", 0.3333, 0.8333, 0.0725], ["C", 0.1667, 1.0, 0.0725], ["C", 0.3333, 0.3333, 0.0725], ["C", 0.5, 0.6667, 0.0725], ["C", 0.5, 0.1667, 0.0725], ["C", 0.6667, 0.5, 0.0725], ["C", 0.8333, 0.8333, 0.0725], ["C", 0.6667, 1.0, 0.0725], ["C", 0.8333, 0.3333, 0.0725], ["C", 0.0, 0.6667, 0.0725], ["C", 0.0, 0.1667, 0.0725], ["Si", 0.1667, 0.5, 0.1162], ["Si", 0.3333, 0.8333, 0.1162], ["Si", 0.1667, 1.0, 0.1162], ["Si", 0.3333, 0.3333, 0.1162], ["Si", 0.5, 0.6667, 0.1162], ["Si", 0.5, 0.1667, 0.1162], ["Si", 0.6667, 0.5, 0.1162], ["Si", 0.8333, 0.8333, 0.1162], ["Si", 0.6667, 1.0, 0.1162], ["Si", 0.8333, 0.3333, 0.1162], ["Si", 0.0, 0.6667, 0.1162], ["Si", 0.0, 0.1667, 0.1162], ["C", 0.1667, 0.6667, 0.1308], ["C", 0.3333, 0.0, 0.1308], ["C", 0.1667, 0.1667, 0.1308], ["C", 0.3333, 0.5, 0.1308], ["C", 0.5, 0.8333, 0.1308], ["C", 0.5, 0.3333, 0.1308], ["C", 0.6667, 0.6667, 0.1308], ["C", 0.8333, 0.0, 0.1308], ["C", 0.6667, 0.1667, 0.1308], ["C", 0.8333, 0.5, 0.1308], ["C", 0.0, 0.8333, 0.1308], ["C", 0.0, 0.3333, 0.1308], ["Si", 0.1667, 0.6667, 0.1743], ["Si", 0.3333, 0.0, 0.1743], ["Si", 0.1667, 0.1667, 0.1743], ["Si", 0.3333, 0.5, 0.1743], ["Si", 0.5, 0.8333, 0.1743], ["Si", 0.5, 0.3333, 0.1743], ["Si", 0.6667, 0.6667, 0.1743], ["Si", 0.8333, 0.0, 0.1743], ["Si", 0.6667, 0.1667, 0.1743], ["Si", 0.8333, 0.5, 0.1743], ["Si", 0.0, 0.8333, 0.1743], ["Si", 0.0, 0.3333, 0.1743], ["C", 1.0, 0.5, 0.1887], ["C", 0.1667, 0.8333, 0.1887], ["C", 0.0, 0.0, 0.1887], ["C", 0.1667, 0.3333, 0.1887], ["C", 0.3333, 0.6667, 0.1887], ["C", 0.3333, 0.1667, 0.1887], ["C", 0.5, 0.5, 0.1887], ["C", 0.6667, 0.8333, 0.1887], ["C", 0.5, 1.0, 0.1887], ["C", 0.6667, 0.3333, 0.1887], ["C", 0.8333, 0.6667, 0.1887], ["C", 0.8333, 0.1667, 0.1887], ["Si", 1.0, 0.5, 0.2324], ["Si", 0.1667, 0.8333, 0.2324], ["Si", 0.0, 0.0, 0.2324], ["Si", 0.1667, 0.3333, 0.2324], ["Si", 0.3333, 0.6667, 0.2324], ["Si", 0.3333, 0.1667, 0.2324], ["Si", 0.5, 0.5, 0.2324], ["Si", 0.6667, 0.8333, 0.2324], ["Si", 0.5, 1.0, 0.2324], ["Si", 0.6667, 0.3333, 0.2324], ["Si", 0.8333, 0.6667, 0.2324], ["Si", 0.8333, 0.1667, 0.2324], ["C", 0.1667, 0.6667, 0.247], ["C", 0.3333, 0.0, 0.247], ["C", 0.1667, 0.1667, 0.247], ["C", 0.3333, 0.5, 0.247], ["C", 0.5, 0.8333, 0.247], ["C", 0.5, 0.3333, 0.247], ["C", 0.6667, 0.6667, 0.247], ["C", 0.8333, 0.0, 0.247], ["C", 0.6667, 0.1667, 0.247], ["C", 0.8333, 0.5, 0.247], ["C", 0.0, 0.8333, 0.247], ["C", 0.0, 0.3333, 0.247], ["H", 0.1667, 0.6667, 0.2717], ["H", 0.3333, 0.0, 0.2717], ["H", 0.1667, 0.1667, 0.2717], ["H", 0.3333, 0.5, 0.2717], ["H", 0.5, 0.8333, 0.2717], ["H", 0.5, 0.3333, 0.2717], ["H", 0.6667, 0.6667, 0.2717], ["H", 0.8333, 0.0, 0.2717], ["H", 0.6667, 0.1667, 0.2717], ["H", 0.8333, 0.5, 0.2717], ["H", 0.0, 0.8333, 0.2717], ["H", 0.0, 0.3333, 0.2717], ["O", 0.1521, 0.8219, 0.6708], ["Ti", 0.5051, 0.5284, 0.7588], ["O", 0.3357, 0.324, 0.9132], ["O", 0.1127, 0.3783, 0.8005], ["O", 0.8285, 0.1654, 0.9621], ["O", 0.6829, 0.9834, 0.7924], ["Mg", 0.1826, 0.5133, 0.7001], ["O", 0.1772, 0.0158, 0.9108], ["O", 0.0355, 0.6205, 0.8373], ["O", 0.0019, 0.0012, 0.9614], ["Mg", 0.8358, 0.9515, 0.8073], ["O", 0.3708, 0.9191, 0.8428], ["Mg", 0.5699, 0.6987, 0.8322], ["O", 0.9521, 0.344, 0.8463], ["O", 0.9885, 0.6501, 0.9084], ["Mg", 0.8144, 0.1324, 0.758], ["Mg", 0.4926, 0.3359, 0.6942], ["O", 0.5068, 0.0151, 0.6712], ["Mg", 0.3049, 0.55, 0.8015], ["Mg", 0.5458, 0.8221, 0.7581], ["Mg", 0.1717, 0.6611, 0.9319], ["O", 0.1755, 0.616, 0.7861], ["O", 0.5904, 0.8724, 0.8518], ["O", 0.3466, 0.6492, 0.6715], ["O", 0.496, 0.505, 0.8522], ["O", 0.0036, 0.5177, 0.6713], ["O", 0.3949, 0.663, 0.7299], ["O", 0.6469, 0.139, 0.8452], ["O", 0.6075, 0.0145, 0.7343], ["Mg", 0.698, 0.3649, 0.7947], ["O", 0.3352, 0.1735, 0.9613], ["O", 0.1729, 0.8346, 0.9605], ["O", 0.6627, 0.3187, 0.6704], ["O", 0.7007, 0.028, 0.9118], ["Ti", 0.9955, 0.4734, 0.8068], ["O", 0.8944, 0.5575, 0.7859], ["Ti", 0.6764, 0.1703, 0.9336], ["Mg", 0.7485, 0.0618, 0.8674], ["Mg", 0.4998, 0.6724, 0.9415], ["O", 0.8744, 0.8227, 0.7835], ["O", 0.3239, 0.64, 0.8443], ["O", 0.4239, 0.4385, 0.7229], ["Mg", 0.9989, 0.8138, 0.9336], ["O", 0.0997, 0.9039, 0.8488], ["Ti", 0.5479, 0.015, 0.8141], ["O", 0.6531, 0.699, 0.7312], ["O", 0.6906, 0.4169, 0.8427], ["O", 0.3335, 0.6698, 0.9613], ["Mg", 0.2951, 0.4747, 0.8818], ["Mg", 0.9887, 0.1786, 0.6958], ["O", 0.8516, 0.3122, 0.783], ["Mg", 0.2258, 0.767, 0.8182], ["Ti", 0.2654, 0.983, 0.8695], ["Ti", 0.1614, 0.271, 0.7654], ["O", 0.1425, 0.4938, 0.9042], ["O", 0.3063, 0.9327, 0.7307], ["Mg", 0.838, 0.5072, 0.936], ["Mg", 0.935, 0.9022, 0.8688], ["O", 0.6518, 0.8052, 0.6725], ["O", 0.1305, 0.8342, 0.7836], ["Mg", 0.8079, 0.6466, 0.7536], ["Ti", 0.2108, 0.7692, 0.7566], ["O", 0.6631, 0.3356, 0.9617], ["Mg", 0.3192, 0.9913, 0.688], ["Ti", 0.9712, 0.65, 0.6958], ["Ti", 0.6781, 0.1771, 0.6956], ["Ti", 0.4154, 0.7855, 0.873], ["Mg", 0.0044, 0.5162, 0.8774], ["O", 0.104, 0.3429, 0.7352], ["O", 0.8502, 0.861, 0.9101], ["O", 0.2008, 0.3033, 0.8522], ["Ti", 0.6743, 0.5472, 0.8646], ["O", 0.8157, 0.3225, 0.9126], ["O", 0.8454, 0.6666, 0.9618], ["O", 0.5079, 0.5035, 0.6694], ["O", 0.9985, 0.1241, 0.7892], ["Ti", 0.0035, 0.9562, 0.7528], ["O", 0.1471, 0.3406, 0.6718], ["Mg", 0.583, 0.2436, 0.8702], ["O", 0.0028, 0.1545, 0.9152], ["O", 0.3189, 0.8627, 0.8996], ["Ti", 0.035, 0.242, 0.8324], ["O", 0.5332, 0.2055, 0.7216], ["O", 0.5099, 0.6685, 0.7895], ["O", 0.5128, 0.0221, 0.9618], ["O", 0.38, 0.168, 0.8567], ["O", 0.8125, 0.1543, 0.6692], ["O", 0.7792, 0.7266, 0.8455], ["O", 0.8281, 0.5288, 0.7205], ["O", 0.845, 0.6822, 0.6699], ["Ti", 0.4988, 0.3476, 0.933], ["O", 0.0016, 0.4953, 0.9615], ["Mg", 0.0146, 0.3436, 0.9341], ["Mg", 0.3675, 0.3136, 0.8305], ["O", 0.3395, 0.1692, 0.6708], ["O", 0.3429, 0.3833, 0.7873], ["O", 0.5163, 0.1801, 0.9144], ["O", 0.9731, 0.8124, 0.7253], ["O", 0.1566, 0.31, 0.9617], ["Mg", 0.8315, 0.8461, 0.6967], ["Mg", 0.955, 0.7339, 0.8134], ["Mg", 0.3414, 0.9962, 0.9365], ["O", 0.5056, 0.4961, 0.9612], ["O", 0.9034, 0.0466, 0.8477], ["O", 0.6778, 0.8412, 0.9616], ["O", 0.1829, 0.1204, 0.7509], ["O", 0.8946, 0.018, 0.7316], ["O", 0.643, 0.4706, 0.9061], ["Mg", 0.9243, 0.4406, 0.7436], ["O", 0.6275, 0.4786, 0.7728], ["O", 0.1037, 0.6257, 0.7265], ["Ti", 0.4784, 0.0615, 0.7496], ["O", 0.538, 0.1551, 0.7896], ["Ti", 0.1668, 0.1685, 0.9318], ["Ti", 0.83, 0.9837, 0.9337], ["Ti", 0.4991, 0.6412, 0.6987], ["O", 0.8306, 0.2575, 0.7212], ["O", 0.4023, 0.874, 0.7805], ["O", 0.9822, 0.0079, 0.6714], ["O", 0.4528, 0.6743, 0.8991]]}, "definitions": "The barrier for holes is the channel's valence edge less the insulator's, and that for electrons is the insulator's conduction edge less the channel's. By our own rule, the glass's valence edge passes over one filled level for every 20 anions, which in oxides usually puts it 0.2 to 0.7 eV under the highest, and with nitrogen can put it further. Its conduction edge passes over up to as many empty levels that are spread over fewer than ten atoms.", "run_times": ["r²SCAN and HSE06 on the channel's crystal (8 atoms): 8 s on 16 vCPUs (Intel Xeon).", "melt, quench and vibrations of the glass with PET-MAD, 6 runs (120 atoms): 4,976 to 8,808 s each on 4 vCPUs (AMD EPYC).", "r²SCAN relaxation of the glass in the DFT code, 6 runs (120 atoms): 245 to 860 s each on 16 vCPUs (AMD EPYC, Intel Xeon).", "levels of the glass in the DFT code, once with HSE06 and twice with dielectric-dependent PBE0, 6 runs (120 atoms): 356 to 1,437 s each on 16 vCPUs (AMD EPYC, Intel Xeon).", "melt and quench of the insulator on the channel with PET-MAD, 10 runs (288 atoms): 766 to 1,817 s each on 16 vCPUs (AMD EPYC, Intel Xeon).", "r²SCAN relaxation of the stack in the DFT code, 10 runs (384 atoms): 194 to 613 s each on 16 vCPUs (AMD EPYC, Intel Xeon)."]}